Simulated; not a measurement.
{"formula": "Sr2PtZn6", "space_group": "P-3m1", "property": "plasma frequency and Fermi velocity", "method": {"name": "r²SCAN", "program": "The DFT code and BoltzTraP2 26.3.1", "known_error": "In our tests on 28 metals, its plasma frequencies missed the measured ones by 13% in the median and were mostly too high, most of all in the magnets Fe and FeSn, at 1.7 and 2.6 times the measured."}, "notes": ["BoltzTraP2 interpolated the bands from 352 irreducible k-points. The sums over the Fermi surface are at 300 K, without spin–orbit coupling. The plasma frequency is Drude's, unscreened. All electrons are taken to have one mean free path λ, which isn't calculated. Correlations that make electrons heavier are left out."], "values": {"plasma_frequency_eV": 4.55, "rms_fermi_velocity_1e5_m_per_s": 6.48, "resistivity_times_mean_free_path_1e-16_ohm_m2": 16.4, "lowest_plasma_frequency_eV": 4.27, "highest_plasma_frequency_eV": 4.68, "resistivity_times_mean_free_path_along_best_axis_1e-16_ohm_m2": 15.7, "resistivity_times_mean_free_path_along_worst_axis_1e-16_ohm_m2": 18.2}, "structure": {"cell": {"a": 5.802, "c": 6.034}, "sites": [["Sr", "2d", "1/3", "2/3", 0.1443], ["Pt", "1a", 0, 0, 0], ["Zn", "6i", 0.171, 0.829, 0.6623]], "relaxed_in": "r²SCAN", "starting_structure": "a calculated one from the Alexandria database"}, "ground_state": {"method": "r²SCAN", "program": "dft", "energy_above_hull_meV_per_atom": 80, "magnetic_order": "none"}, "notes_on_the_results": {"notes": ["The plasma frequency is 4.68 eV in the ab plane and 4.27 along c, with a root mean square of 4.55. On their own k-mesh, these sums have 0.37 states per eV and atom at the Fermi level.", "The resistivity times λ is 15.7 × 10⁻¹⁶ Ω m² in the ab plane and 18.2 along c, with a harmonic mean of 16.4."]}, "run_times": {"this_property": ["r²SCAN single point with band energies (9 atoms, 336 k-points, bands at 62 k-points): 20 s on 4 vCPUs (AMD EPYC).", "r²SCAN single point with band energies, 4 runs (9 atoms, 336 k-points): from 11 s (bands at 165 k-points) to 15 s (bands at 320 k-points) on 16 vCPUs (AMD EPYC), summing to 54 s.", "BoltzTraP2, band interpolation and Boltzmann transport, 3 runs (9 atoms, 5 bands): from 8 s (62 irreducible k-points) to 9 s (352 irreducible k-points) on 4 vCPUs (AMD EPYC), summing to 25 s.", "Together these used 17 vCPU-minutes."]}}